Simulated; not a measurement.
{"formula": "Li3PaI2Cl6", "space_group": "C2/m", "property": "refractive index and optical absorption", "method": {"name": "r²SCAN with spin–orbit coupling, by independent particles, with the shift that would give HSE06's gap without the coupling, and without excitons, local fields or phonons", "program": "dft", "known_error": "In our tests it missed 15 measured gaps of compounds of Tl, Pb or Bi by 0.4 eV on average, mostly too low, and eight refractive indices were 4% too high."}, "notes": ["Each transition is smeared by 0.1 eV, which limits how well an onset is placed.", "The remaining notes are on the crystal's structure and ground state.", "Few compounds of Pa have been made, so a missing competing phase is likelier than usual.", "Where empty 5f levels set the gap, that in r²SCAN+rVV10 can be far narrower than a hybrid functional's, and we haven't tested it against measurement.", "With spin–orbit coupling a gap in r²SCAN+rVV10 is usually too narrow, so it needn't be nearer the real one than the gap without."], "caution": "Some of these results are doubtful; see the notes after them.", "structure": {"cell": {"a": 13.87, "b": 7.801, "c": 5.998, "beta": 90.53}, "sites": [["Li", "2a", 0, 0, 0], ["Li", "4f", 0.25, 0.25, 0.5], ["Pa", "2d", 0, 0.5, 0.5], ["I", "4i", 0.1723, 0, 0.229], ["Cl", "4i", 0.345, 0, 0.7298], ["Cl", "8j", 0.0764, 0.2679, 0.7459]], "relaxed_in": "r²SCAN+rVV10", "starting_structure": "a calculated one from the Alexandria database"}, "values": {"refractive_index_at_long_wavelengths": 1.93, "electronic_permittivity": 3.73, "refractive_index_at_589_nm": 2.1, "refractive_index_at_589_nm_by_polarisation": {"along b": 2.04, "at 16° from c": 2.09, "at 16° from a": 2.16}, "birefringence_at_long_wavelengths": 0.031, "birefringence_at_589_nm": 0.118, "abbe_number": null, "onset_of_direct_absorption_at_1_per_μm_eV": 1.87, "onset_above_band_gap_eV": 0.03, "onset_of_direct_absorption_at_10_per_μm_eV": 2.35, "direct_absorption_at_589_nm_per_μm": 0.48, "efficiency_of_an_ideal_solar_cell_0.5_μm_thick_by_direct_absorption_percent": 21.7}, "ground_state": {"method": "r²SCAN+rVV10", "program": "dft", "energy_above_hull_meV_per_atom": 66, "magnetic_order": "none"}, "notes_on_the_results": {"notes": ["Every transition is moved up by 1.10 eV, which without the coupling would make the least direct gap 2.15 eV, as in HSE06. The coupling narrows r²SCAN's least direct gap by 0.30 eV, to 0.75 eV, which the shift makes 1.85 eV. It narrows r²SCAN's band gap by 0.31 eV, and the same change turns the 2.15 eV in HSE06 into 1.84 eV.", "The absorption at 589 nm is rough: near that height above the edge, a sum on this k-mesh without the coupling is up to 140% off the converged absorption. The absorption that is given below without the coupling is the converged one.", "Some polarisation reaches 1 per μm at 1.85 eV, and at 2.22 eV all of them do, a spread of 0.37 eV. The first polarisation lies at 27° from a and the last at 35° from c, 83° apart. In between, the strongest absorption falls back to 0.58 per μm, at 2.13 eV.", "Up to 9 eV, the mean ε₂, smoothed by 0.1 eV, has 6 peaks, of which the lowest in energy and the most prominent are 1.3 at 2.4 eV, 1.5 at 3.1 eV, 1.6 at 5.4 eV and 5.0 at 8.1 eV.", "Light of 589 nm lies above the direct gap, so the index there is the real part of a complex one, which we haven't tested and which can change fast with the wavelength. The mean index doesn't rise from 656 nm to 486, where it is 2.10 and 1.91, so it has no Abbe number.", "Sunlight (AM1.5G) offers 18.5 mA/cm² above the band gap of 1.84 eV, of which a film 500 nm thick on a mirror, with no reflection at its front, absorbs 15.3. With only the radiative loss of a perfect absorber with that gap, a film's efficiency would be 21.7%. That is as uncertain as the absorption near the edge.", "Without the coupling, by the same functional and shift, absorption would reach 1 per μm at 2.15 eV, which is at its band gap of 2.15 eV; the spread between polarisations would be 0.29 eV; the index at 589 nm would be 2.14; a film's efficiency would be 18.9%.", "The shift exceeds the unshifted direct gap with the coupling, so the strength of the absorption near the edge is uncertain. r²SCAN misplaces the f levels of Pa, so the transitions from or to them are unreliable."]}, "run_times": {"this_property": ["r²SCAN single point, 2 runs (12 atoms): 10 s (30 k-points) and 20 s (120 k-points) on 4 vCPUs (Intel Xeon).", "r²SCAN single point with band energies (12 atoms, 30 k-points, bands at 67 k-points): 20 s on 16 vCPUs (Intel Xeon).", "r²SCAN single point with band energies (12 atoms, 30 k-points, bands at 25 k-points): 13 s on 4 vCPUs (Intel Xeon).", "HSE06 single point with band energies (12 atoms, 48 k-points, bands at 3 k-points): 3.5 min on 16 vCPUs (Intel Xeon).", "r²SCAN+SOC single point with band energies (12 atoms, 30 k-points, with a search for the band edges over many further k-points): 23 s on 16 vCPUs (Intel Xeon).", "r²SCAN+SOC single point with independent-particle optics (12 atoms, 147 k-points, 1,176-point k-mesh for the optics, 142 empty bands): 26 min on 32 vCPUs (Intel Xeon).", "r²SCAN single point with independent-particle optics (12 atoms, 147 k-points, 1,176-point k-mesh for the optics, 120 bands): 72 s on 16 vCPUs (Intel Xeon).", "r²SCAN single point with independent-particle optics (12 atoms, 48 k-points, 24-point k-mesh for the optics, 120 bands, k·p interpolation between the k-points): 92 s on 4 vCPUs (Intel Xeon).", "Together these used 15 vCPU-hours."]}}